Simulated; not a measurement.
{"formula": "OsO2", "space_group": "P4_2/mnm", "property": "relaxed structure and ground state", "method": {"name": "vdW-DF2", "program": "VASP 6.6.1", "in_general": "The crystal is relaxed with density functional theory in VASP, a plane-wave PAW code, using vdW-DF2, a nonlocal van der Waals functional, with spin. DFT starts from a learned potential's guess (PET-MAD or PET-OMat) where that lies near the starting structure, and from the starting structure too where the guess goes far. A few collinear magnetic orders are tried wherever a moment survives, and the relaxation keeps the starting symmetry unless such an order lowers it. All this is at 0 K, for perfectly ordered crystals, without zero-point energy, spin–orbit coupling or a Hubbard U. VASP gives the energies, forces and stresses, and our own optimiser moves the atoms and the cell, with the stress corrected for the finite cutoff."}, "values": {"volume_Å3_per_atom": 11.58, "density_g_per_cm3": 10.62, "formation_energy_eV_per_atom": -1.262, "band_gap_eV": 0.0, "magnetic_order": "none"}, "structure": {"cell": {"a": 4.599, "c": 3.285}, "sites": [["Os", "2a", 0, 0, 0], ["O", "4f", 0.3075, 0.3075, 0]], "relaxed_in": "vdW-DF2", "starting_structure": "a measured one from the Crystallography Open Database", "before_relaxation": {"space_group": "P4_2/mnm", "cell": {"a": 4.5, "c": 3.184}, "sites": [["Os", "2a", 0, 0, 0], ["O", "4f", 0.3081, 0.3081, 0]]}}, "measured": ["Measured at an unlisted temperature: a = 4.500 Å and c = 3.184 Å (Baur and Khan, Acta Crystallographica B, 1971; COD 9007542). The relaxed volume is 7.8% larger. In the measured cell, the relaxed fractional coordinates put every atom within 0.01 Å of its measured place."], "notes_on_the_results": {"notes": ["Relaxed OsO₂: space group P4_2/mnm, 6 atoms in the primitive cell, 11.58 Å³ per atom, 10.62 g/cm³", "Neighbours: Os has 6 O (2 at 2.00 and 4 at 2.07 Å) [OsO₆ octahedron, angles 75 to 105°]. O has 3 Os (1 at 2.00 and 2 at 2.07 Å). The shortest Os–Os distance is 3.28 Å.", "Formation energy: −1.262 eV per atom, from hcp Os (space group P6_3/mmc) and O₂ molecules.", "Magnetism: no moments. No lower state came from starting with parallel or opposed spins.", "Band gap (vdW-DF2): none, so it is a metal. The density of states at the Fermi level, averaged over about 0.1 eV, is 0.46 per eV per atom."]}, "run_times": {"this_calculation": ["VASP, vdW-DF2 single point, 11 runs: from 15 s (6 atoms, 180 k-points, light settings) to 3.0 min (12 atoms, 96 k-points, spin-polarised, light settings) on 16 vCPUs, summing to 12 min.", "The learned potential PET-OMat, finite-difference Hessian to precondition DFT's relaxation, 2 runs (6 atoms): 7 to 9 s each on 4 vCPUs (AMD EPYC).", "VASP, vdW-DF2 relaxation, 2 runs (6 atoms): 81 s (300 k-points, 4 steps) and 99 s (648 k-points, 3 steps) on 16 vCPUs (AMD EPYC).", "VASP, vdW-DF2 single point with band energies (6 atoms, 576 k-points, bands at 163 k-points): 59 s on 16 vCPUs (AMD EPYC).", "Together these used 4.2 vCPU-hours."]}}